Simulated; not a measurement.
{"formula": "Sr2YbReO6", "space_group": "Fm-3m", "property": "magnetic ordering temperature, exchange couplings and magnons", "method": {"name": "r²SCAN linear response, with a classical Monte Carlo", "program": "The DFT code and UppASD 6.0.2", "known_error": "Our tests had too few crystals with such spins to give its error, but a weak ferromagnet's temperature can be over ten times too high."}, "notes": ["These values belong to the calculated collinear order, which may well not be the real one, and another order would have others.", "The spins are turned slightly, with all the electrons free to relax, and the energy is mapped on E = −Σ J e·e over pairs of unit vectors, so a positive J favours parallel spins.", "The response is on a k-mesh of 729 points, with 112 empty bands and a smearing of 0.1 eV.", "The Curie–Weiss temperature is much rougher than an ordering temperature, and can have the wrong sign where couplings compete.", "The remaining notes are on the crystal's structure and ground state.", "A real form can lie above another if it is made at high pressure or temperature. DFT can also misrank two forms, as r²SCAN puts rutile above anatase, and hcp Co above bcc.", "r²SCAN binds trivalent Yb too weakly, by about 0.6 eV for each Yb atom beyond its usual error, and divalent YbCl₂ by 0.4, in our tests against measurement. It also puts Yb's filled 4f levels too high, which narrows the gap of a compound of divalent Yb or closes it.", "r²SCAN can give a metal moments that are too large, or that the real one lacks, and can choose the wrong order."], "caution": "Some of these results are doubtful; see the notes after them.", "structure": {"cell": {"a": 8.214}, "sites": [["Sr", "8c", 0.25, 0.25, 0.25], ["Yb", "4a", 0, 0, 0], ["Re", "4b", 0.5, 0.5, 0.5], ["O", "24e", 0.2645, 0, 0]], "relaxed_in": "r²SCAN", "starting_structure": "a calculated one from the Materials Project"}, "values": {"curie_temperature_K": null}, "ground_state": {"method": "r²SCAN", "program": "dft", "energy_above_hull_meV_per_atom": 42, "magnetic_order": "ferrimagnetic", "kind_of_order_is_decided_in_this_method": false}, "notes_on_the_results": {"notes": ["Because of the f moments of Yb, none of the figures below is given as a value.", "An oxide or a halide without a gap is often a false metal, whose couplings can be far from the real crystal's.", "In this calculation it is a metal. Its spins are Yb 0.64 and Re 1.62 μB, with what they induce around them. Spin–orbit coupling is left out, and the functional describes the f moments of Yb badly, so what follows may be far from the truth.", "The chief couplings in meV, each with the first atom's number of such neighbours and how their spins lie: Yb–Re −13.8 (4 at 4.11 Å, opposed), +0.3 (2 at 4.11 Å, opposed), +0.27 (8 at 7.11 Å, opposed), +0.5 (16 at 9.18 Å, opposed), 0.0 (8 at 9.18 Å, opposed); Yb–Yb −0.6 (4 at 5.81 Å, parallel), 0.0 (8 at 5.81 Å, parallel); Re–Re +7.2 (12 at 5.81 Å, parallel), −9.2 (2 at 8.21 Å, parallel), −2.0 (4 at 8.21 Å, parallel). They are chosen by strength, number and nearness, and the strongest left out is Re–Re −1.0 (8 at 11.62 Å, parallel), −0.6 (4 at 11.62 Å, parallel).", "All of one atom's couplings add up to: Yb +43.4, Re +105 meV. In such a sum each counts as positive where it favours this order. The model fades them out between 7 and 14 Å, and each sum is of the faded ones, though the chief couplings are given whole. Pairs that the crystal's symmetry relates have different couplings in this order, which no Heisenberg model on a rigid lattice would give. One cause may be that the order strains the cell, so that the pairs' lengths differ from those listed by up to 0.02 Å. The couplings are therefore averaged, and then add up to: Yb +43.4, Re +105 meV. In the model, parallel spins lie 47 meV per spin above this order, with the structure held.", "In the model this order is stable against every small turn, so no spiral, canting or other order lies lower. That is for the averaged couplings. With those that were calculated, a small turn lowers this order's energy.", "In a classical Monte Carlo (UppASD) it orders at 212 K, against 322 K in mean field. Pairs with the small moments of Yb carry 53% of the couplings. Such moments change their size as they turn, which the model leaves out, so the temperatures are rough. The Curie–Weiss temperature is +70 K. In a ferrimagnet the Curie–Weiss temperature describes only the susceptibility far above the transition, and says little about the transition itself.", "Magnons, by UppASD's linear spin-wave theory without anisotropy: their band is 194 meV wide, and the stiffness D of ħω = Dq² is 431 meV Å². That is an exchange stiffness A of 1.2 pJ/m. But the long waves depend too much on distant couplings for that to be given as a value. The higher magnons would be broadened by the electrons' spin flips.", "The remaining notes are on the crystal's structure and ground state.", "The crystal lies 42 meV per atom above another structure of this formula, one built by analogy with a form of Sr₂CaReO₆, in space group P2_1/c.", "The magnetic order is undecided, since the lowest states are too close to rank with confidence.", "A distortion to a lower symmetry strains the crystal by up to 0.2%, which is averaged out in the structure that is given.", "With an open 4f shell on Yb, the crystal may really have a gap: in our tests r²SCAN left none in NaYbS₂, to which HSE06 gave 2.2 eV.", "The ground state leaves out spin–orbit coupling, which is strong on Re, and can change or remove the moments, and with them the order and any gap."]}, "run_times": {"this_property": ["r²SCAN single point (10 atoms, 5×5×5 k-mesh, spin-polarised, light settings): 31 s on 4 vCPUs (AMD EPYC).", "r²SCAN single point with exchange couplings (10 atoms, 9×9×9 k-mesh, spin-polarised): 6.6 min on 16 vCPUs (AMD EPYC).", "UppASD, classical Heisenberg Monte Carlo temperature scan with the model's ground state and spin waves (2 spins and 170 couplings per cell, supercells of some thousands of spins): 30 s on 16 vCPUs (AMD EPYC).", "Together these used 1.9 vCPU-hours."]}}